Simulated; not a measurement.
{"formula": "Bi3Cu2Sb3O14", "space_group": "R-3m", "property": "lattice thermal conductivity", "of": {"temperature_K": 300}, "method": {"name": "harmonic phonons by finite displacements in r²SCAN", "program": "Our DFT code for the forces and phonopy 4.13 for the interpolation, with our own scripts for the force constants and sums", "known_error": "In our tests of r²SCAN, 11 of 136 crystals with a measured structure had an imaginary mode, and in 7 crystals whose lowest mode was at 20i to 73i cm⁻¹, VASP's lay within 9 cm⁻¹ of it."}, "notes": ["Its magnetic state has less symmetry than its space group, as has any distortion that comes with it, which can split modes, and where it makes two kinds of one named point, the softer is listed.", "The electrons are smeared by 0.15 eV, which weakens any anomaly that comes from the Fermi surface.", "The k-points can move a metal's low modes far: in our tests a denser mesh raised one by half in one metal, and made a large imaginary one real in another.", "The spectrum is that of this magnetic state, and weak moments that the real metal lacks could hide an instability.", "The vibrations are calculated without spin–orbit coupling, which can shift them with such heavy atoms.", "The remaining notes are on the crystal's structure and ground state.", "r²SCAN binds monovalent Cu in oxides too weakly against divalent Cu and the metal, by about 0.1 eV for each Cu atom in our test against measurement. So it makes Cu₂O unstable against CuO and Cu, though the real one is stable.", "Without a U, r²SCAN can turn an insulating oxide or halide with moments into a metal.", "r²SCAN can give a metal moments that are too large, or that the real one lacks, and can choose the wrong order."], "caution": "Some of these results are doubtful; see the notes after them.", "structure": {"cell": {"a": 7.442, "c": 17.471}, "sites": [["Bi", "9d", 0.5, 0, 0.5], ["Cu", "3a", 0, 0, 0], ["Cu", "3b", 0, 0, 0.5], ["Sb", "9e", 0.5, 0, 0], ["O", "6c", 0, 0, 0.1079], ["O", "18h", 0.1313, 0.8687, 0.6881], ["O", "18h", 0.1424, 0.8576, 0.4436]], "relaxed_in": "r²SCAN", "starting_structure": "a calculated one from the Materials Project"}, "values": {"conductivity_W_per_m_K": null}, "ground_state": {"method": "r²SCAN", "program": "our DFT code", "energy_above_hull_meV_per_atom": 55, "magnetic_order": "ferromagnetic", "kind_of_order_is_decided_in_this_method": false}, "notes_on_the_results": {"notes": ["No conductivity was calculated, since the Boltzmann equation needs every phonon to be real.", "The imaginary modes weren't calculated again with more k-points, although too few can make one where the bands are steep.", "There are imaginary modes at 6 of the 6 wavevectors that were calculated. The lowest calculated mode is 69i cm⁻¹ at Γ. It has 73% of its kinetic energy on Cu and 18% on O, and moves the atoms mostly perpendicular to c. Cu moves furthest. So in r²SCAN the crystal would distort at 0 K, but that functional can invent such a mode in a magnetic metal. In our test it gave a stable ferromagnet (hcp Co) a mode of about 250i cm⁻¹ in two codes, where PBEsol has a real one at 266 cm⁻¹.", "The remaining notes are on the crystal's structure and ground state.", "The magnetic order is undecided, since the lowest states are too close to rank with confidence.", "A distortion to a lower symmetry strains the crystal by up to 1.3% and shifts atoms by up to 0.09 Å, which is averaged out in the structure that is given.", "The ground state's Fermi level lies about 0.3 eV above a gap of about 0.4 eV, with 1 electron between them for every 22 atoms, and about 1.0 eV below a gap of about 1.4 eV, with 2 holes between them for every 22 atoms."]}, "run_times": {"this_property": ["Our DFT code, r²SCAN single point, 179 runs (spin-polarised): from 40 s (22 atoms, 192 k-points) to 5.7 min (44 atoms, 96 k-points) on 16 vCPUs (AMD EPYC), summing to 8.6 h.", "phonopy, phonon spectrum and thermal properties from given force constants (22 atoms): 2 s on 4 vCPUs (AMD EPYC).", "phonopy, phonon density of states from given force constants (22 atoms): 2 s on 4 vCPUs (AMD EPYC).", "Together these used 138 vCPU-hours."]}}